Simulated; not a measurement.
{"formula": "EuAuIn4", "space_group": "Cmcm", "property": "surface energy and work function", "of": {"face": "(0 0 1)", "termination": "half a plane of EuAuIn, with In at 1.53 Å beneath it as cut"}, "method": {"name": "r²SCAN on a slab", "program": "dft", "known_error": "In our r²SCAN tests on four faces of Fe and Ni, work functions were 0.25 to 1.0 eV too low, and Fe's mean surface energy matched measurement; other magnets' are untested."}, "notes": ["The slab was started in the crystal's magnetic order, and no other was tried at the face.", "The surface stress is rough: in our test on one face of a metal, it went from 0.8 to 1.9 N/m with the mesh and the thickness.", "The moments are sizes, for each element's outermost atoms, however deep those lie. Each is within a sphere whose radius is about 0.4 of its atom's shortest bond, so a change in that bond at the face changes the value by that alone.", "The cut leaves half of one plane on each side, and a face that ends in a whole plane can have very different values.", "The cut breaks 17.7 Eu–In (3.36 to 3.93 Å), 12.7 In–In (3.05 to 3.40 Å), 7.6 Au–In (2.79 to 2.87 Å) and 2.5 Eu–Au (3.46 Å) bonds per nm², for the two new faces together.", "The slab is bare and stoichiometric. A learned potential (PET-OMat) chose its cut and starting positions, from which r²SCAN relaxed it. A reconstruction may have been missed, and no other thickness was tried.", "The values leave out spin–orbit coupling.", "The remaining notes are on the crystal's structure and ground state.", "r²SCAN puts Eu's filled 4f levels too high, which narrows the gap of a compound of divalent Eu or closes it, and its volume can be 5% too small.", "r²SCAN can choose the wrong magnetic order in a metal."], "structure": {"cell": {"a": 4.609, "b": 17.122, "c": 7.577}, "sites": [["Eu", "4c", 0, 0.3758, 0.25], ["Au", "4c", 0, 0.7252, 0.25], ["In", "4a", 0, 0, 0], ["In", "4c", 0, 0.5632, 0.25], ["In", "8f", 0, 0.1792, 0.0485]], "relaxed_in": "r²SCAN", "starting_structure": "a measured one from the Crystallography Open Database", "slab": {"atoms": 48, "thickness_A": 15.2, "surface_cell": {"a": 8.87, "b": 9.22, "gamma": 105.1}}}, "values": {"surface_energy_J_per_m2": 0.74, "work_function_eV": 3.64, "tensile_surface_stress_averaged_over_directions_N_per_m": 0.5, "outer_atoms_move_out_from_slab_middle_A": {"Eu": -0.51, "Au": -0.61, "In": -0.12}, "moment_within_spheres_of_topmost_atoms_μB": {"Eu": 6.91}, "their_moment_within_spheres_in_the_crystal_μB": {"Eu": 6.87}}, "ground_state": {"method": "r²SCAN", "program": "dft", "energy_above_hull_meV_per_atom": 0, "magnetic_order": "antiferromagnetic"}, "notes_on_the_results": {"notes": ["Another cut of this face gives 0.77 J/m², as the mean of its two sides.", "Another cut of this face gives 0.76 J/m²."]}, "run_times": {"this_property": ["The learned potential PET-OMat, first guess at the structure, which DFT may not use (24 atoms): 9 s on 4 vCPUs (AMD EPYC).", "The learned potential PET-OMat, screening and relaxations of candidate slabs, 3 runs (at most 96 atoms): from 78 s (1 face) to 4.7 min (12 faces) on 16 vCPUs, summing to 7.7 min.", "r²SCAN relaxation in a fixed cell, 7 runs (spin-polarised, cell with vacuum): from 7.2 min (48 atoms, 20 k-points, 7 steps) to 15 min (48 atoms, 20 k-points, 6 steps) on 16 vCPUs (Intel Xeon), summing to 75 min.", "r²SCAN single point, 10 runs (spin-polarised): from 2.9 min (48 atoms, 42 k-points, cell with vacuum) to 27 min (24 atoms, 460 k-points) on 16 vCPUs, summing to 98 min.", "Together these used 48 vCPU-hours.", "These runs were for 7 cuts of its faces together."]}}